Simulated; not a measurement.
{"series": "Permittivity and gap: perovskite SrTiO₃ with 1 Ba for Sr in 4 formula units, as a (001) film under biaxial strain", "what_changes": "the strain", "about": "These values are gathered from the members' own records, and the series may have further members that aren't given here. A pair of members is compared in the methods that have both. The methods disagree on it if two put it in opposite orders, each by more than any stated margin, and it's otherwise too close to tell if one is within that margin. Signs are counted likewise. A percentage is null where the mean size is within the margin. Agreement between methods doesn't show that they're right.", "quantities": [{"quantity": "1000 over the static permittivity normal to the film", "methods_and_checks": ["DFT in VASP at 0 K, in small ordered cells, from structures that the learned potential PET-MAD proposed. Each functional has its own relaxations. A ferroelectric cell's permittivity is that of one frozen domain. So a dopant or strain that makes it more polar can lower it here, and yet raise it at room temperature, by bringing the Curie point nearer. No such permittivity has a check against measurements. Of the checks against measurements that bear on such cells, r²SCAN+rVV10 passed 2 and missed 4, as the members' records say. It missed the check of changes with doping and alloying. A doped cell is one arrangement in one shape of cell, either of which can decide the sign of a change. Undoped SrTiO₃ is slightly ferroelectric here in r²SCAN+rVV10 and PBEsol, but not in the LDA, so a change that undoes this can raise its permittivity. The real crystal isn't polar even when cold, because of its ions' quantum motion, which is left out here."], "members": [{"member": "−3%", "note": "By formal charges, its ions' shifts give a polarisation in µC/cm² of 27.2 in r²SCAN+rVV10, 27.2 in PBEsol and 22.3 in the LDA. Its own record lists a doubt.", "r²SCAN+rVV10": 28.8, "PBEsol": 27.9, "LDA": 25.9}, {"member": "−2%", "note": "By formal charges, its ions' shifts give a polarisation in µC/cm² of 22.7 in r²SCAN+rVV10, 22.8 in PBEsol and 17.3 in the LDA. In r²SCAN+rVV10 a direction is too flat to resolve, so the value may be as low as 0. Its own record lists a doubt.", "r²SCAN+rVV10": 23.7, "PBEsol": 20.3, "LDA": 17.0}, {"member": "−1%", "note": "By formal charges, its ions' shifts give a polarisation in µC/cm² of 16.4 in r²SCAN+rVV10, 18.5 in PBEsol and 12.7 in the LDA. Its own record lists a doubt.", "r²SCAN+rVV10": 17.8, "PBEsol": 18.6, "LDA": 9.3}, {"member": "0%", "note": "By formal charges, its ions' shifts give a polarisation in µC/cm² of 14 in r²SCAN+rVV10, 16.1 in PBEsol and 9.2 in the LDA. Its own record lists a doubt.", "r²SCAN+rVV10": 4.0, "PBEsol": 4.8, "LDA": 1.8}, {"member": "+1%", "note": "By formal charges, its ions' shifts give a polarisation in µC/cm² of 20 in r²SCAN+rVV10, 21.7 in PBEsol and 17.6 in the LDA. Its own record lists a doubt.", "r²SCAN+rVV10": 4.6, "PBEsol": 4.3, "LDA": 5.7}, {"member": "+2%", "note": "By formal charges, its ions' shifts give a polarisation in µC/cm² of 25.8 in r²SCAN+rVV10, 27.5 in PBEsol and 24.4 in the LDA. Its own record lists a doubt.", "r²SCAN+rVV10": 10.0, "PBEsol": 9.6, "LDA": 11.2}, {"member": "+3%", "note": "By formal charges, its ions' shifts give a polarisation in µC/cm² of 30.9 in r²SCAN+rVV10, 32.6 in PBEsol and 30.1 in the LDA. Its own record lists a doubt.", "r²SCAN+rVV10": 15.2, "PBEsol": 14.7, "LDA": 16.4}], "agreement": {"margin": 0.4, "all methods": {"on_each_member's_sign": {"agree": 7, "disagree": 0}, "on_each_pair's_order": {"agree": 18, "disagree": 3}}, "PBEsol against r²SCAN+rVV10": {"on_each_member's_sign": {"agree": 7, "disagree": 0}, "on_each_pair's_order": {"agree": 20, "disagree": 1}, "mean_difference": -0.557, "mean_absolute_difference_as_percent_of_the_mean_size": 6.8, "mean_absolute_difference_in_changes_between_members_as_percent_of_their_mean_size": 13.5}, "LDA against r²SCAN+rVV10": {"on_each_member's_sign": {"agree": 7, "disagree": 0}, "on_each_pair's_order": {"agree": 19, "disagree": 2}, "mean_difference": -2.4, "mean_absolute_difference_as_percent_of_the_mean_size": 22.9, "mean_absolute_difference_in_changes_between_members_as_percent_of_their_mean_size": 40.6}}}, {"quantity": "1000 over the mean static permittivity", "methods_and_checks": ["DFT in VASP at 0 K, in small ordered cells, from structures that the learned potential PET-MAD proposed. Each functional has its own relaxations. A ferroelectric cell's permittivity is that of one frozen domain. So a dopant or strain that makes it more polar can lower it here, and yet raise it at room temperature, by bringing the Curie point nearer. No such permittivity has a check against measurements. Of the checks against measurements that bear on such cells, r²SCAN+rVV10 passed 2 and missed 4, as the members' records say. It missed the check of changes with doping and alloying. A doped cell is one arrangement in one shape of cell, either of which can decide the sign of a change. Undoped SrTiO₃ is slightly ferroelectric here in r²SCAN+rVV10 and PBEsol, but not in the LDA, so a change that undoes this can raise its permittivity. The real crystal isn't polar even when cold, because of its ions' quantum motion, which is left out here."], "members": [{"member": "−3%", "note": "By formal charges, its ions' shifts give a polarisation in µC/cm² of 27.2 in r²SCAN+rVV10, 27.2 in PBEsol and 22.3 in the LDA. Its own record lists a doubt.", "r²SCAN+rVV10": 17.2, "PBEsol": 14.9, "LDA": 17.0}, {"member": "−2%", "note": "By formal charges, its ions' shifts give a polarisation in µC/cm² of 22.7 in r²SCAN+rVV10, 22.8 in PBEsol and 17.3 in the LDA. Its own record lists a doubt.", "r²SCAN+rVV10": 12.5, "PBEsol": 9.8, "LDA": 11.4}, {"member": "−1%", "note": "By formal charges, its ions' shifts give a polarisation in µC/cm² of 16.4 in r²SCAN+rVV10, 18.5 in PBEsol and 12.7 in the LDA. Its own record lists a doubt.", "r²SCAN+rVV10": 5.2, "PBEsol": 4.1, "LDA": 5.5}, {"member": "0%", "note": "By formal charges, its ions' shifts give a polarisation in µC/cm² of 14 in r²SCAN+rVV10, 16.1 in PBEsol and 9.2 in the LDA. Its own record lists a doubt.", "r²SCAN+rVV10": 4.6, "PBEsol": 5.3, "LDA": 2.2}, {"member": "+1%", "note": "By formal charges, its ions' shifts give a polarisation in µC/cm² of 20 in r²SCAN+rVV10, 21.7 in PBEsol and 17.6 in the LDA. Its own record lists a doubt.", "r²SCAN+rVV10": 8.0, "PBEsol": 7.7, "LDA": 7.4}, {"member": "+2%", "note": "By formal charges, its ions' shifts give a polarisation in µC/cm² of 25.8 in r²SCAN+rVV10, 27.5 in PBEsol and 24.4 in the LDA. Its own record lists a doubt.", "r²SCAN+rVV10": 14.7, "PBEsol": 14.1, "LDA": 13.7}, {"member": "+3%", "note": "By formal charges, its ions' shifts give a polarisation in µC/cm² of 30.9 in r²SCAN+rVV10, 32.6 in PBEsol and 30.1 in the LDA. Its own record lists a doubt.", "r²SCAN+rVV10": 20.1, "PBEsol": 19.5, "LDA": 19.3}], "agreement": {"margin": 0.4, "all methods": {"on_each_member's_sign": {"agree": 7, "disagree": 0}, "on_each_pair's_order": {"agree": 20, "disagree": 1}}, "PBEsol against r²SCAN+rVV10": {"on_each_member's_sign": {"agree": 7, "disagree": 0}, "on_each_pair's_order": {"agree": 20, "disagree": 1}, "mean_difference": -0.986, "mean_absolute_difference_as_percent_of_the_mean_size": 10.1, "mean_absolute_difference_in_changes_between_members_as_percent_of_their_mean_size": 19.0}, "LDA against r²SCAN+rVV10": {"on_each_member's_sign": {"agree": 7, "disagree": 0}, "on_each_pair's_order": {"agree": 21, "disagree": 0}, "mean_difference": -0.829, "mean_absolute_difference_as_percent_of_the_mean_size": 7.8, "mean_absolute_difference_in_changes_between_members_as_percent_of_their_mean_size": 13.3}}}, {"quantity": "the permittivity between fields of ±1 MV/cm normal to the film", "methods_and_checks": ["DFT in VASP at 0 K, in small ordered cells, from structures that the learned potential PET-MAD proposed. Each functional has its own relaxations. Of the checks against measurements that bear on such cells, r²SCAN+rVV10 passed none and missed 1, as the members' records say. A doped cell is one arrangement in one shape of cell, either of which can decide the sign of a change."], "members": [{"member": "−3%", "note": "Its own record lists a doubt.", "r²SCAN+rVV10": 34.7, "PBEsol": 36.3, "LDA": 39.2}, {"member": "−2%", "note": "Its own record lists a doubt.", "r²SCAN+rVV10": 43.1, "PBEsol": 51.3, "LDA": 63.9}, {"member": "−1%", "note": "The field switches it in the LDA. Its own record lists a doubt.", "r²SCAN+rVV10": 61.5, "PBEsol": 56.6, "LDA": 309.0}, {"member": "0%", "note": "The field switches it in every functional. Its own record lists a doubt.", "r²SCAN+rVV10": 253.0, "PBEsol": 267.0, "LDA": 236.0}, {"member": "+1%", "note": "Its own record lists a doubt.", "r²SCAN+rVV10": 154.0, "PBEsol": 161.0, "LDA": 143.0}, {"member": "+2%", "note": "Its own record lists a doubt.", "r²SCAN+rVV10": 92.6, "PBEsol": 96.8, "LDA": 85.8}, {"member": "+3%", "note": "Its own record lists a doubt.", "r²SCAN+rVV10": 64.2, "PBEsol": 66.8, "LDA": 60.3}], "agreement": {"margin": 7.1, "all methods": {"on_each_member's_sign": {"agree": 7, "disagree": 0}, "on_each_pair's_order": {"agree": 15, "disagree": 4, "too_close_to_tell": 2}}, "PBEsol against r²SCAN+rVV10": {"on_each_member's_sign": {"agree": 7, "disagree": 0}, "on_each_pair's_order": {"agree": 19, "disagree": 0, "too_close_to_tell": 2}, "mean_difference": 4.67, "mean_absolute_difference_as_percent_of_the_mean_size": 6.0, "mean_absolute_difference_in_changes_between_members_as_percent_of_their_mean_size": 8.2}, "LDA against r²SCAN+rVV10": {"on_each_member's_sign": {"agree": 7, "disagree": 0}, "on_each_pair's_order": {"agree": 16, "disagree": 3, "too_close_to_tell": 2}, "mean_difference": 33.4, "mean_absolute_difference_as_percent_of_the_mean_size": 44.3, "mean_absolute_difference_in_changes_between_members_as_percent_of_their_mean_size": 95.7}}}, {"quantity": "the gap, in eV", "methods_and_checks": ["DFT in VASP at 0 K, in small ordered cells, from structures that the learned potential PET-MAD proposed. Each functional has its own relaxations, but for the hybrids and any G₀W₀, which are on the r²SCAN+rVV10 structures. Of the checks against measurements that bear on such cells, HSE06 passed 1 and missed none, as the members' records say. A doped cell is one arrangement in one shape of cell, either of which can decide the sign of a change."], "members": [{"member": "−3%", "note": "Its own record lists a doubt.", "r²SCAN+rVV10": 2.47, "PBEsol": 2.09, "LDA": 2.12, "HSE06": 3.61, "dielectric-dependent hybrid": 3.61}, {"member": "−2%", "note": "Its own record lists a doubt.", "r²SCAN+rVV10": 2.32, "PBEsol": 1.99, "LDA": 2.03, "HSE06": 3.45, "dielectric-dependent hybrid": 3.43}, {"member": "−1%", "note": "Its own record lists a doubt.", "r²SCAN+rVV10": 2.28, "PBEsol": 1.87, "LDA": 1.93, "HSE06": 3.4, "dielectric-dependent hybrid": 3.35}, {"member": "0%", "note": "Its own record lists a doubt.", "r²SCAN+rVV10": 2.4, "PBEsol": 2.03, "LDA": 1.9, "HSE06": 3.51, "dielectric-dependent hybrid": 3.45}, {"member": "+1%", "note": "Its own record lists a doubt.", "r²SCAN+rVV10": 2.44, "PBEsol": 2.05, "LDA": 1.98, "HSE06": 3.56, "dielectric-dependent hybrid": 3.54}, {"member": "+2%", "note": "Its own record lists a doubt.", "r²SCAN+rVV10": 2.55, "PBEsol": 2.19, "LDA": 2.11, "HSE06": 3.68, "dielectric-dependent hybrid": 3.71}, {"member": "+3%", "note": "Its own record lists a doubt.", "r²SCAN+rVV10": 2.67, "PBEsol": 2.34, "LDA": 2.26, "HSE06": 3.8, "dielectric-dependent hybrid": 3.89}], "agreement": {"margin": 0.02, "all methods": {"on_each_member's_sign": {"agree": 7, "disagree": 0}, "on_each_pair's_order": {"agree": 16, "disagree": 3, "too_close_to_tell": 2}}, "PBEsol against r²SCAN+rVV10": {"on_each_member's_sign": {"agree": 7, "disagree": 0}, "on_each_pair's_order": {"agree": 20, "disagree": 0, "too_close_to_tell": 1}, "mean_difference": -0.367, "mean_absolute_difference_as_percent_of_the_mean_size": 15.0, "mean_absolute_difference_in_changes_between_members_as_percent_of_their_mean_size": 22.4}, "LDA against r²SCAN+rVV10": {"on_each_member's_sign": {"agree": 7, "disagree": 0}, "on_each_pair's_order": {"agree": 17, "disagree": 3, "too_close_to_tell": 1}, "mean_difference": -0.4, "mean_absolute_difference_as_percent_of_the_mean_size": 16.3, "mean_absolute_difference_in_changes_between_members_as_percent_of_their_mean_size": 55.3}, "HSE06 against r²SCAN+rVV10": {"on_each_member's_sign": {"agree": 7, "disagree": 0}, "on_each_pair's_order": {"agree": 21, "disagree": 0}, "mean_difference": 1.13, "mean_absolute_difference_as_percent_of_the_mean_size": 46.0, "mean_absolute_difference_in_changes_between_members_as_percent_of_their_mean_size": 7.1}, "dielectric-dependent hybrid against r²SCAN+rVV10": {"on_each_member's_sign": {"agree": 7, "disagree": 0}, "on_each_pair's_order": {"agree": 20, "disagree": 0, "too_close_to_tell": 1}, "mean_difference": 1.12, "mean_absolute_difference_as_percent_of_the_mean_size": 45.8, "mean_absolute_difference_in_changes_between_members_as_percent_of_their_mean_size": 42.9}}}]}